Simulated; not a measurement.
{"series": "exchange with a surface group, as the crystal changes (reaction: PH₃(g) + Cl* → PH₂* + HCl(g); face: (110); cover of the other sites: Cl)", "what_changes": "the crystal", "about": "These values are gathered from the members' own records, and the series may have further members that aren't given here. A pair of members is compared in the methods that have both. The methods disagree on it if two put it in opposite orders, each by more than any stated margin, and it's otherwise too close to tell if one is within that margin. Signs are counted likewise. A percentage is null where the mean size is within the margin. Agreement between methods doesn't show that they're right.", "quantities": [{"quantity": "the barrier from the lowest earlier minimum on the surface to the saddle, in eV", "methods_and_checks": ["Plane-wave PAW DFT on slabs in the DFT code, with no zero-point terms. A learned potential proposed the structures, r²SCAN+rVV10 converged them, and any other method is a single point on those. This sort of step hasn't been checked against measurements. Where 17 of our saddles' energies from the gas were set against experiments, mostly for small molecules on silicon and metals, r²SCAN+rVV10 was off by 0.38 eV on average (70% of their mean size), and too low in 16. On the same structures the error was 0.30 eV (55%) in rev-vdW-DF2, 0.28 eV (51%) in RPBE. RPBE has no dispersion term, so can put a state that dispersion binds, as it does a large adsorbed molecule, far too high. The methods' agreement is therefore also counted without it. A value “on a cluster” is a hybrid's on the slab, corrected to the named method on a cluster that is cut from it, and so isn't independent of that hybrid's."], "members": [{"member": "Ge, at a surface Ge atom", "r²SCAN+rVV10": 2.11, "CCSD(T) on a cluster": 2.18, "HSE06-D3(BJ)": 2.05, "rev-vdW-DF2": 2.01, "RPBE": 2.84, "ωB97M-V": 2.22}, {"member": "Si, at a surface Si atom", "r²SCAN+rVV10": 3.3, "CCSD(T) on a cluster": 3.43, "HSE06-D3(BJ)": 3.22, "rev-vdW-DF2": 3.14, "RPBE": 4.03, "ωB97M-V": 3.46}], "agreement": {"margin": 0.03, "all methods but CCSD(T) on a cluster and RPBE": {"on_each_member's_sign": {"agree": 2, "disagree": 0}, "on_each_pair's_order": {"agree": 1, "disagree": 0}}, "all methods": {"on_each_member's_sign": {"agree": 2, "disagree": 0}, "on_each_pair's_order": {"agree": 1, "disagree": 0}}, "HSE06-D3(BJ) against r²SCAN+rVV10": {"on_each_member's_sign": {"agree": 2, "disagree": 0}, "on_each_pair's_order": {"agree": 1, "disagree": 0}, "mean_difference": -0.07, "mean_absolute_difference_as_percent_of_the_mean_size": 2.6, "mean_absolute_difference_in_changes_between_members_as_percent_of_their_mean_size": 1.7}, "rev-vdW-DF2 against r²SCAN+rVV10": {"on_each_member's_sign": {"agree": 2, "disagree": 0}, "on_each_pair's_order": {"agree": 1, "disagree": 0}, "mean_difference": -0.13, "mean_absolute_difference_as_percent_of_the_mean_size": 4.8, "mean_absolute_difference_in_changes_between_members_as_percent_of_their_mean_size": 5.0}, "ωB97M-V against r²SCAN+rVV10": {"on_each_member's_sign": {"agree": 2, "disagree": 0}, "on_each_pair's_order": {"agree": 1, "disagree": 0}, "mean_difference": 0.135, "mean_absolute_difference_as_percent_of_the_mean_size": 5.0, "mean_absolute_difference_in_changes_between_members_as_percent_of_their_mean_size": 4.2}, "CCSD(T) on a cluster against r²SCAN+rVV10": {"on_each_member's_sign": {"agree": 2, "disagree": 0}, "on_each_pair's_order": {"agree": 1, "disagree": 0}, "mean_difference": 0.1, "mean_absolute_difference_as_percent_of_the_mean_size": 3.7, "mean_absolute_difference_in_changes_between_members_as_percent_of_their_mean_size": 5.0}, "RPBE against r²SCAN+rVV10": {"on_each_member's_sign": {"agree": 2, "disagree": 0}, "on_each_pair's_order": {"agree": 1, "disagree": 0}, "mean_difference": 0.73, "mean_absolute_difference_as_percent_of_the_mean_size": 27.0, "mean_absolute_difference_in_changes_between_members_as_percent_of_their_mean_size": 0.0}}}, {"quantity": "the largest rise on the whole way from the reactants to the products, any desorption included, in eV", "methods_and_checks": ["Plane-wave PAW DFT on slabs in the DFT code, with no zero-point terms. A learned potential proposed the structures, r²SCAN+rVV10 converged them, and any other method is a single point on those. This sort of step hasn't been checked against measurements. Where 17 of our saddles' energies from the gas were set against experiments, mostly for small molecules on silicon and metals, r²SCAN+rVV10 was off by 0.38 eV on average (70% of their mean size), and too low in 16. On the same structures the error was 0.30 eV (55%) in rev-vdW-DF2, 0.28 eV (51%) in RPBE. RPBE has no dispersion term, so can put a state that dispersion binds, as it does a large adsorbed molecule, far too high. The methods' agreement is therefore also counted without it. A value “on a cluster” is a hybrid's on the slab, corrected to the named method on a cluster that is cut from it, and so isn't independent of that hybrid's."], "members": [{"member": "Ge, at a surface Ge atom", "r²SCAN+rVV10": 2.11, "CCSD(T) on a cluster": 2.18, "HSE06-D3(BJ)": 2.05, "rev-vdW-DF2": 2.01, "RPBE": 2.87, "ωB97M-V": 2.22}, {"member": "Si, at a surface Si atom", "r²SCAN+rVV10": 3.3, "CCSD(T) on a cluster": 3.43, "HSE06-D3(BJ)": 3.22, "rev-vdW-DF2": 3.14, "RPBE": 4.11, "ωB97M-V": 3.46}], "agreement": {"margin": 0.03, "all methods but CCSD(T) on a cluster and RPBE": {"on_each_member's_sign": {"agree": 2, "disagree": 0}, "on_each_pair's_order": {"agree": 1, "disagree": 0}}, "all methods": {"on_each_member's_sign": {"agree": 2, "disagree": 0}, "on_each_pair's_order": {"agree": 1, "disagree": 0}}, "HSE06-D3(BJ) against r²SCAN+rVV10": {"on_each_member's_sign": {"agree": 2, "disagree": 0}, "on_each_pair's_order": {"agree": 1, "disagree": 0}, "mean_difference": -0.07, "mean_absolute_difference_as_percent_of_the_mean_size": 2.6, "mean_absolute_difference_in_changes_between_members_as_percent_of_their_mean_size": 1.7}, "rev-vdW-DF2 against r²SCAN+rVV10": {"on_each_member's_sign": {"agree": 2, "disagree": 0}, "on_each_pair's_order": {"agree": 1, "disagree": 0}, "mean_difference": -0.13, "mean_absolute_difference_as_percent_of_the_mean_size": 4.8, "mean_absolute_difference_in_changes_between_members_as_percent_of_their_mean_size": 5.0}, "ωB97M-V against r²SCAN+rVV10": {"on_each_member's_sign": {"agree": 2, "disagree": 0}, "on_each_pair's_order": {"agree": 1, "disagree": 0}, "mean_difference": 0.135, "mean_absolute_difference_as_percent_of_the_mean_size": 5.0, "mean_absolute_difference_in_changes_between_members_as_percent_of_their_mean_size": 4.2}, "CCSD(T) on a cluster against r²SCAN+rVV10": {"on_each_member's_sign": {"agree": 2, "disagree": 0}, "on_each_pair's_order": {"agree": 1, "disagree": 0}, "mean_difference": 0.1, "mean_absolute_difference_as_percent_of_the_mean_size": 3.7, "mean_absolute_difference_in_changes_between_members_as_percent_of_their_mean_size": 5.0}, "RPBE against r²SCAN+rVV10": {"on_each_member's_sign": {"agree": 2, "disagree": 0}, "on_each_pair's_order": {"agree": 1, "disagree": 0}, "mean_difference": 0.785, "mean_absolute_difference_as_percent_of_the_mean_size": 29.0, "mean_absolute_difference_in_changes_between_members_as_percent_of_their_mean_size": 4.2}}}, {"quantity": "the saddle's energy from the gas, in eV", "methods_and_checks": ["Plane-wave PAW DFT on slabs in the DFT code, with no zero-point terms. A learned potential proposed the structures, r²SCAN+rVV10 converged them, and any other method is a single point on those. This sort of step hasn't been checked against measurements. Where 17 of our saddles' energies from the gas were set against experiments, mostly for small molecules on silicon and metals, r²SCAN+rVV10 was off by 0.38 eV on average (70% of their mean size), and too low in 16. On the same structures the error was 0.30 eV (55%) in rev-vdW-DF2, 0.28 eV (51%) in RPBE. RPBE has no dispersion term, so can put a state that dispersion binds, as it does a large adsorbed molecule, far too high. The methods' agreement is therefore also counted without it. A value “on a cluster” is a hybrid's on the slab, corrected to the named method on a cluster that is cut from it, and so isn't independent of that hybrid's."], "members": [{"member": "Ge, at a surface Ge atom", "r²SCAN+rVV10": 1.9, "CCSD(T) on a cluster": 1.98, "HSE06-D3(BJ)": 1.88, "rev-vdW-DF2": 1.74, "RPBE": 2.87, "ωB97M-V": 2.02}, {"member": "Si, at a surface Si atom", "r²SCAN+rVV10": 3.14, "CCSD(T) on a cluster": 3.23, "HSE06-D3(BJ)": 3.03, "rev-vdW-DF2": 2.96, "RPBE": 4.11, "ωB97M-V": 3.26}], "agreement": {"margin": 0.03, "all methods but CCSD(T) on a cluster and RPBE": {"on_each_member's_sign": {"agree": 2, "disagree": 0}, "on_each_pair's_order": {"agree": 1, "disagree": 0}}, "all methods": {"on_each_member's_sign": {"agree": 2, "disagree": 0}, "on_each_pair's_order": {"agree": 1, "disagree": 0}}, "HSE06-D3(BJ) against r²SCAN+rVV10": {"on_each_member's_sign": {"agree": 2, "disagree": 0}, "on_each_pair's_order": {"agree": 1, "disagree": 0}, "mean_difference": -0.065, "mean_absolute_difference_as_percent_of_the_mean_size": 2.6, "mean_absolute_difference_in_changes_between_members_as_percent_of_their_mean_size": 7.3}, "rev-vdW-DF2 against r²SCAN+rVV10": {"on_each_member's_sign": {"agree": 2, "disagree": 0}, "on_each_pair's_order": {"agree": 1, "disagree": 0}, "mean_difference": -0.17, "mean_absolute_difference_as_percent_of_the_mean_size": 6.7, "mean_absolute_difference_in_changes_between_members_as_percent_of_their_mean_size": 1.6}, "ωB97M-V against r²SCAN+rVV10": {"on_each_member's_sign": {"agree": 2, "disagree": 0}, "on_each_pair's_order": {"agree": 1, "disagree": 0}, "mean_difference": 0.12, "mean_absolute_difference_as_percent_of_the_mean_size": 4.8, "mean_absolute_difference_in_changes_between_members_as_percent_of_their_mean_size": 0.0}, "CCSD(T) on a cluster against r²SCAN+rVV10": {"on_each_member's_sign": {"agree": 2, "disagree": 0}, "on_each_pair's_order": {"agree": 1, "disagree": 0}, "mean_difference": 0.085, "mean_absolute_difference_as_percent_of_the_mean_size": 3.4, "mean_absolute_difference_in_changes_between_members_as_percent_of_their_mean_size": 0.8}, "RPBE against r²SCAN+rVV10": {"on_each_member's_sign": {"agree": 2, "disagree": 0}, "on_each_pair's_order": {"agree": 1, "disagree": 0}, "mean_difference": 0.97, "mean_absolute_difference_as_percent_of_the_mean_size": 38.5, "mean_absolute_difference_in_changes_between_members_as_percent_of_their_mean_size": 0.0}}}, {"quantity": "the adsorption energy, in eV", "methods_and_checks": ["Plane-wave PAW DFT on slabs in the DFT code, with no zero-point terms. A learned potential proposed the structures, r²SCAN+rVV10 converged them, and any other method is a single point on those. This sort of step hasn't been checked against measurements. Where 17 of our saddles' energies from the gas were set against experiments, mostly for small molecules on silicon and metals, r²SCAN+rVV10 was off by 0.38 eV on average (70% of their mean size), and too low in 16. On the same structures the error was 0.30 eV (55%) in rev-vdW-DF2, 0.28 eV (51%) in RPBE. RPBE has no dispersion term, so can put a state that dispersion binds, as it does a large adsorbed molecule, far too high. The methods' agreement is therefore also counted without it. A value “on a cluster” is a hybrid's on the slab, corrected to the named method on a cluster that is cut from it, and so isn't independent of that hybrid's."], "members": [{"member": "Ge, at a surface Ge atom", "r²SCAN+rVV10": -0.21, "CCSD(T) on a cluster": -0.2, "HSE06-D3(BJ)": -0.18, "rev-vdW-DF2": -0.27, "RPBE": 0.03, "ωB97M-V": -0.21}, {"member": "Si, at a surface Si atom", "r²SCAN+rVV10": -0.17, "CCSD(T) on a cluster": -0.2, "HSE06-D3(BJ)": -0.2, "rev-vdW-DF2": -0.17, "RPBE": 0.08, "ωB97M-V": -0.2}], "agreement": {"margin": 0.03, "all methods but CCSD(T) on a cluster and RPBE": {"on_each_member's_sign": {"agree": 2, "disagree": 0}, "on_each_pair's_order": {"agree": 0, "disagree": 0, "too_close_to_tell": 1}}, "all methods": {"on_each_member's_sign": {"agree": 0, "disagree": 1, "too_close_to_tell": 1}, "on_each_pair's_order": {"agree": 0, "disagree": 0, "too_close_to_tell": 1}}, "HSE06-D3(BJ) against r²SCAN+rVV10": {"on_each_member's_sign": {"agree": 2, "disagree": 0}, "on_each_pair's_order": {"agree": 0, "disagree": 0, "too_close_to_tell": 1}, "mean_difference": 0.0, "mean_absolute_difference_as_percent_of_the_mean_size": 15.8, "mean_absolute_difference_in_changes_between_members_as_percent_of_their_mean_size": 150.0}, "rev-vdW-DF2 against r²SCAN+rVV10": {"on_each_member's_sign": {"agree": 2, "disagree": 0}, "on_each_pair's_order": {"agree": 1, "disagree": 0}, "mean_difference": -0.03, "mean_absolute_difference_as_percent_of_the_mean_size": 15.8, "mean_absolute_difference_in_changes_between_members_as_percent_of_their_mean_size": 150.0}, "ωB97M-V against r²SCAN+rVV10": {"on_each_member's_sign": {"agree": 2, "disagree": 0}, "on_each_pair's_order": {"agree": 0, "disagree": 0, "too_close_to_tell": 1}, "mean_difference": -0.015, "mean_absolute_difference_as_percent_of_the_mean_size": 7.9, "mean_absolute_difference_in_changes_between_members_as_percent_of_their_mean_size": 75.0}, "CCSD(T) on a cluster against r²SCAN+rVV10": {"on_each_member's_sign": {"agree": 2, "disagree": 0}, "on_each_pair's_order": {"agree": 0, "disagree": 0, "too_close_to_tell": 1}, "mean_difference": -0.01, "mean_absolute_difference_as_percent_of_the_mean_size": 10.5, "mean_absolute_difference_in_changes_between_members_as_percent_of_their_mean_size": 100.0}, "RPBE against r²SCAN+rVV10": {"on_each_member's_sign": {"agree": 0, "disagree": 1, "too_close_to_tell": 1}, "on_each_pair's_order": {"agree": 1, "disagree": 0}, "mean_difference": 0.245, "mean_absolute_difference_as_percent_of_the_mean_size": 128.9, "mean_absolute_difference_in_changes_between_members_as_percent_of_their_mean_size": 25.0}}}, {"quantity": "the reaction energy, in eV", "methods_and_checks": ["Plane-wave PAW DFT on slabs in the DFT code, with no zero-point terms. A learned potential proposed the structures, r²SCAN+rVV10 converged them, and any other method is a single point on those. This sort of step hasn't been checked against measurements. Where 17 of our saddles' energies from the gas were set against experiments, mostly for small molecules on silicon and metals, r²SCAN+rVV10 was off by 0.38 eV on average (70% of their mean size), and too low in 16. On the same structures the error was 0.30 eV (55%) in rev-vdW-DF2, 0.28 eV (51%) in RPBE. RPBE has no dispersion term, so can put a state that dispersion binds, as it does a large adsorbed molecule, far too high. The methods' agreement is therefore also counted without it. A value “on a cluster” is a hybrid's on the slab, corrected to the named method on a cluster that is cut from it, and so isn't independent of that hybrid's."], "members": [{"member": "Ge, at a surface Ge atom", "r²SCAN+rVV10": 0.05, "CCSD(T) on a cluster": -0.04, "HSE06-D3(BJ)": 0.01, "rev-vdW-DF2": -0.06, "RPBE": 0.18, "ωB97M-V": 0.02}, {"member": "Si, at a surface Si atom", "r²SCAN+rVV10": 0.52, "CCSD(T) on a cluster": 0.43, "HSE06-D3(BJ)": 0.44, "rev-vdW-DF2": 0.45, "RPBE": 0.67, "ωB97M-V": 0.48}], "agreement": {"margin": 0.03, "all methods but CCSD(T) on a cluster and RPBE": {"on_each_member's_sign": {"agree": 1, "disagree": 1}, "on_each_pair's_order": {"agree": 1, "disagree": 0}}, "all methods": {"on_each_member's_sign": {"agree": 1, "disagree": 1}, "on_each_pair's_order": {"agree": 1, "disagree": 0}}, "HSE06-D3(BJ) against r²SCAN+rVV10": {"on_each_member's_sign": {"agree": 1, "disagree": 0, "too_close_to_tell": 1}, "on_each_pair's_order": {"agree": 1, "disagree": 0}, "mean_difference": -0.06, "mean_absolute_difference_as_percent_of_the_mean_size": 21.1, "mean_absolute_difference_in_changes_between_members_as_percent_of_their_mean_size": 8.5}, "rev-vdW-DF2 against r²SCAN+rVV10": {"on_each_member's_sign": {"agree": 1, "disagree": 1}, "on_each_pair's_order": {"agree": 1, "disagree": 0}, "mean_difference": -0.09, "mean_absolute_difference_as_percent_of_the_mean_size": 31.6, "mean_absolute_difference_in_changes_between_members_as_percent_of_their_mean_size": 8.5}, "ωB97M-V against r²SCAN+rVV10": {"on_each_member's_sign": {"agree": 1, "disagree": 0, "too_close_to_tell": 1}, "on_each_pair's_order": {"agree": 1, "disagree": 0}, "mean_difference": -0.035, "mean_absolute_difference_as_percent_of_the_mean_size": 12.3, "mean_absolute_difference_in_changes_between_members_as_percent_of_their_mean_size": 2.1}, "CCSD(T) on a cluster against r²SCAN+rVV10": {"on_each_member's_sign": {"agree": 1, "disagree": 1}, "on_each_pair's_order": {"agree": 1, "disagree": 0}, "mean_difference": -0.09, "mean_absolute_difference_as_percent_of_the_mean_size": 31.6, "mean_absolute_difference_in_changes_between_members_as_percent_of_their_mean_size": 0.0}, "RPBE against r²SCAN+rVV10": {"on_each_member's_sign": {"agree": 2, "disagree": 0}, "on_each_pair's_order": {"agree": 1, "disagree": 0}, "mean_difference": 0.14, "mean_absolute_difference_as_percent_of_the_mean_size": 49.1, "mean_absolute_difference_in_changes_between_members_as_percent_of_their_mean_size": 4.3}}}]}